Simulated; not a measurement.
{"formula": "MgS", "space_group": "P6_3mc", "property": "band gap under pressure", "method": {"name": "r²SCAN, from cells of slightly less and more volume with the shape and atoms relaxed, at 0 K", "program": "dft", "known_error": "In our tests of r²SCAN on nine mostly stiff crystals without moments, the gap's dE/d ln V was on average 1.0 eV from the measured one and its dE/dP 7 meV per GPa, though a soft crystal's error per GPa can be many times that."}, "notes": ["The remaining notes are on the crystal's structure and ground state.", "The gap in r²SCAN is typically 20 to 30% too narrow, by our tests."], "values": {"gap_slope_with_pressure_meV_per_GPa": 87.5, "gap_slope_with_log_volume_eV": -5.24, "least_direct_gap_slope_with_log_volume_eV": -5.24, "hydrostatic_bulk_modulus_GPa": 59.9}, "measured": ["Measured on MgS (Fm-3m): bulk modulus 78.9 GPa (powder, high-pressure equation of state)."], "structure": {"cell": {"a": 4.015, "c": 13.002}, "sites": [["Mg", "2a", 0, 0, 0], ["Mg", "2b", "1/3", "2/3", 0.2491], ["S", "2a", 0, 0, 0.311], ["S", "2b", "1/3", "2/3", 0.0607]], "relaxed_in": "r²SCAN", "starting_structure": "a calculated one from the Alexandria database"}, "ground_state": {"method": "r²SCAN", "program": "dft", "energy_above_hull_meV_per_atom": 27, "band_gap_eV": 4.14, "magnetic_order": "none"}, "notes_on_the_results": {"notes": ["With 2% less and more volume (steps of 0.02 in ln V), and the shape and atoms relaxed, the pressure changes by +1.25 and −1.15 GPa, which is a bulk modulus of 59.9 GPa. Each 1% of volume changes a by 0.33% and c by 0.34%.", "The r²SCAN gap changes by +106 meV when squeezed and by −104 meV when stretched, so dE/d ln V is −5.24 eV and dE/dP is 87.5 meV per GPa.", "The gap stays direct, so the least direct gap has nearly the same slope.", "The remaining notes are on the crystal's structure and ground state.", "The crystal lies 27 meV per atom above another structure of this formula, a measured one (COD 9008672) in space group Fm-3m."]}, "run_times": {"this_property": ["r²SCAN relaxation in a fixed cell, 5 runs (8 atoms, 243 k-points): from 10 s (2 steps) to 19 s (4 steps) on 4 vCPUs (AMD EPYC), summing to 67 s.", "r²SCAN single point with band energies, 3 runs (8 atoms, 72 k-points): from 10 s (bands at 38 k-points) to 11 s (bands at 40 k-points) on 4 vCPUs (Intel Xeon), summing to 32 s.", "Together these used 6.6 vCPU-minutes."]}}